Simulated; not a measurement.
{"formula": "Cs2Hg3S4", "space_group": "Ibam", "property": "relaxed structure and formation energy", "method": {"name": "r²SCAN+rVV10", "program": "dft", "known_error": "On compounds with a large volume per atom in our tests, it missed measured formation enthalpies by 0.06 eV per atom and volumes by 1.7% on average. Its competing phases and elements may have used one too. Put on one zero, their energies agreed within 0.13 meV per atom in nine of ten, but about one magnetic run in fifty ended in another state."}, "notes": ["A learned potential took the relaxation's first steps, and DFT finished it. No distortion of lower symmetry was looked for, except any that an order of spins or orbitals brings, so the crystal may be unstable against one.", "The values with spin–orbit coupling rest on a further run, with no atom moved. All the others leave it out.", "The hull is built from a list of measured and predicted phases of these elements, in the same method. Most of those were relaxed by a learned potential and then loosely by DFT, which in a few left the potential's cell as it was.", "A label such as Hg1 counts that element's sites, in the structure's order.", "Our list of phases has no other structure of this formula, so none was compared.", "The gap in r²SCAN+rVV10 is typically 20 to 30% too narrow, by our tests."], "structure": {"cell": {"a": 6.252, "b": 11.627, "c": 14.379}, "sites": [["Cs", "8j", 0.2407, 0.3799, 0], ["Hg", "4a", 0, 0, 0.25], ["Hg", "8g", 0, 0.3431, 0.25], ["S", "16k", 0.2215, 0.1326, 0.1414]], "relaxed_in": "r²SCAN+rVV10", "before_relaxation": {"source": "a measured one from the Crystallography Open Database", "space_group": "Ibam", "cell": {"a": 6.278, "b": 11.601, "c": 14.431}, "sites": [["Cs", "8j", 0.2418, 0.3788, 0], ["Hg", "4a", 0, 0, 0.25], ["Hg", "8g", 0, 0.3402, 0.25], ["S", "16k", 0.2205, 0.1316, 0.143]]}}, "values": {"formation_energy_eV_per_atom": -0.75, "energy_above_hull_meV_per_atom": 0, "cohesive_energy_eV_per_atom": 2.54, "band_gap_eV": 2.26, "gap_is_direct": true, "least_direct_gap_eV": 2.26, "density_g_per_cm3": 6.33, "volume_Å3_per_atom": 29.04, "magnetic_order": "none", "formation_energy_with_spin_orbit_eV_per_atom": -0.759, "band_gap_with_spin_orbit_eV": 2.25, "least_direct_gap_with_spin_orbit_eV": 2.25, "dimensions_of_bonding": 3, "is_polar": false, "nearest_neighbours_Å": {"Hg–S": 2.36, "Cs–S": 3.52}, "neighbours": {"Cs": "8 S at 3.52 to 3.83 Å [CsS₈ cube]", "Hg1": "4 S at 2.60 Å [HgS₄ tetrahedron, angles 106 to 115°]", "Hg2": "4 S (2 at 2.36 and 2 at 3.22 Å, the nearest two 166° apart) [HgS₄, with angles of 81, 95 and 166°]", "S": "3 Hg (1 at 2.36, 1 at 2.60 and 1 at 3.22 Å, the nearest two 94° apart) and 4 Cs at 3.52 to 3.83 Å"}, "shortest_distances_of_other_pairs_Å": {"Hg–Hg": 3.62, "Cs–Hg": 3.92}, "lowest_mixture_of_other_formulas": [{"formula": "Cs2Hg6S7", "space_group": "P4_2nm", "share_of_atoms": 0.667, "formation_energy_eV_per_atom": -0.542, "structure_is_from": "the Materials Project"}, {"formula": "Cs2HgS2", "space_group": "Pbam", "share_of_atoms": 0.333, "formation_energy_eV_per_atom": -1.048, "structure_is_by_analogy": true}], "energy_above_that_mixture_meV_per_atom": -40}, "measured": ["Measured at 293 K: a = 6.278 Å, b = 11.601 Å and c = 14.431 Å (Islam et al., Chemistry of Materials, 2014; COD 4002165). The relaxed volume is 0.6% smaller. In the measured cell, the relaxed fractional coordinates put every atom within 0.04 Å of its measured place.", "The measured optical gap is about 2.8 eV, at an unstated temperature, taken here to be of the form with space group Ibam (Islam et al., Chemistry of Materials, 2015).", "Measured: band gap 2.81 eV (direct).", "Measured: volume 29.19 Å³/atom (293 K, diffraction)."], "notes_on_the_results": {"notes": ["Through its 4 S, Hg1 shares edges with 2 Hg, and corners with 4 Hg (Hg–S–Hg 94°). Through its 4 S, Hg2 shares edges with 3 Hg, and corners with 2 Hg (Hg–S–Hg 94°). That count leaves out Cs.", "The formation energy is relative to bcc Cs, solid Hg and orthorhombic S₈.", "The relaxed crystal is itself among the listed phases, one from the Materials Project, and the Materials Project or the COD lists a sample in its space group.", "No moments survive from a start with parallel spins.", "The band gap is direct, at Γ. The valence bands are as high at a point near k = (0.2, 0, 0), to within 0.01 eV. Here k is in the reciprocal axes of the conventional cell."]}, "run_times": {"relaxation_and_ground_state": ["r²SCAN+rVV10 single point, 2 runs (18 atoms): 13 s (16 k-points) and 19 s (24 k-points, spin-polarised) on 4 vCPUs (AMD EPYC).", "r²SCAN+rVV10 single point (18 atoms, 80 k-points): 13 s on 16 vCPUs (Intel Xeon).", "r²SCAN+rVV10 relaxation (18 atoms, 24 k-points, 5 steps): 6 s on 16 vCPUs (AMD EPYC).", "r²SCAN+rVV10 single point with band energies, 2 runs (18 atoms, 24 k-points): 10 s (bands at 59 k-points) and 19 s (bands at 19 k-points) on 16 vCPUs.", "r²SCAN+rVV10+SOC single point with band energies (18 atoms, 16 k-points, bands at 11 k-points): 25 s on 16 vCPUs (Intel Xeon).", "Together these used 22 vCPU-minutes."]}}